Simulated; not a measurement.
{"formula": "TiCl3", "space_group": "C2/c", "property": "altermagnetism and spin splitting", "method": {"name": "r²SCAN+U+rVV10 (U = 1.4 eV on Ti)", "program": "dft", "known_error": "Its classing of a given order agreed with a second analysis for all 137 antiferromagnets in our tests, so it is as sure as the calculated order and structure."}, "notes": ["These values belong to the calculated collinear order, which may well not be the real one, and another order would have others.", "The remaining notes are on the crystal's structure and ground state.", "In our tests on five chlorides and bromides, the gap in r²SCAN with a U was up to 1.5 eV too narrow.", "r²SCAN+U+rVV10 can choose the wrong magnetic order, or give one to a crystal that really has none.", "A U can give moments to a compound with one d electron that really has none, as it does the metal SrVO₃, and VO₂, whose ions really pair."], "caution": "The crystal's structure or ground state is in some doubt; see the notes after the results.", "structure": {"cell": {"a": 6.11, "b": 10.896, "c": 11.623, "beta": 90.52}, "sites": [["Ti", "4e", 0, 0.0054, 0.25], ["Ti", "4e", 0, 0.3287, 0.25], ["Cl", "8f", 0.1484, 0.1672, 0.1302], ["Cl", "8f", 0.1815, 0.156, 0.6311], ["Cl", "8f", 0.1811, 0.5099, 0.6313]], "relaxed_in": "r²SCAN+U+rVV10 (U = 1.4 eV on Ti)", "starting_structure": "a measured one from the Crystallography Open Database"}, "values": {"is_altermagnet": false, "largest_spin_moment_within_a_sphere_μB": 0.83}, "ground_state": {"method": "r²SCAN+U+rVV10", "program": "dft", "energy_above_hull_meV_per_atom": 0, "magnetic_order": "antiferromagnetic"}, "notes_on_the_results": {"notes": ["In the calculated order, spins are opposed in half of the Ti1–Ti2 pairs at 3.52 Å and in 1/4 at 3.61 Å. An element's sites are numbered as they come in the structure. The real crystal's pattern can be another.", "It isn't an altermagnet, since a translation takes one spin's atoms to the other's, which makes the two spins' bands the same at every k-point. None of the orders that were searched is one.", "The remaining notes are on the crystal's structure and ground state.", "In its magnetic order, a distortion shifts atoms by up to 0.01 Å, which is averaged out in the structure that is given."]}}